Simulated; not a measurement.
{"series": "H on P's site in different crystals, at a charge of +2, as a scatterer of heat", "what_changes": "the host, in order of its own conductivity", "about": "These values are gathered from the members' own records, and the series may have further members that aren't given here. A pair of members is compared in the methods that have both. The methods disagree on it if two put it in opposite orders, each by more than any stated margin, and it's otherwise too close to tell if one is within that margin. Signs are counted likewise. A percentage is null where the mean size is within the margin. Agreement between methods doesn't show that they're right.", "quantities": [{"quantity": "the thermal resistivity that 1e20 defects per cm³ add at 300 K, in m K/kW", "methods_and_checks": ["Each value is from VASP's force constants in that method, our T-matrix for one defect, and phono3py's Boltzmann equation, with our own sum over the three lowest branches. HSE06 and PBEsol take part of their force constants from r²SCAN, so the three aren't independent. Scattering by free carriers is left out, and for dopants that give them the measured added resistivity is typically four times r²SCAN's. For other impurities r²SCAN's is typically off by a factor of 1.6, either way. Both missed our pass mark of 1.5. Defects nearly always lower the conductivity, so the tally of signs says little here."], "members": [{"member": "InP", "note": "In r²SCAN the guest has moved 0.9 Å off the site of the P that it replaces, so it isn't a plain substitution.", "r²SCAN": 49.4, "HSE06": 46.6, "PBEsol": 55.2}, {"member": "GaP", "note": "It's rough in every method, for a reason that its own record gives. In r²SCAN the guest has moved 0.7 Å off the site of the P that it replaces, so it isn't a plain substitution.", "r²SCAN": 31.5, "HSE06": 30.1, "PBEsol": 36.0}, {"member": "AlP", "note": "In r²SCAN the guest has moved 0.8 Å off the site of the P that it replaces, so it isn't a plain substitution.", "r²SCAN": 14.3, "HSE06": 14.9, "PBEsol": 17.1}, {"member": "BP", "note": "In r²SCAN the guest has moved 0.7 Å off the site of the P that it replaces, so it isn't a plain substitution.", "r²SCAN": 5.42, "HSE06": 5.34, "PBEsol": 6.1}], "agreement": {"all methods": {"on_each_member's_sign": {"agree": 4, "disagree": 0}, "on_each_pair's_order": {"agree": 6, "disagree": 0}}, "HSE06 against r²SCAN": {"on_each_member's_sign": {"agree": 4, "disagree": 0}, "on_each_pair's_order": {"agree": 6, "disagree": 0}, "mean_difference": -0.92, "mean_absolute_difference_as_percent_of_the_mean_size": 4.8, "mean_absolute_difference_in_changes_between_members_as_percent_of_their_mean_size": 7.7}, "PBEsol against r²SCAN": {"on_each_member's_sign": {"agree": 4, "disagree": 0}, "on_each_pair's_order": {"agree": 6, "disagree": 0}, "mean_difference": 3.45, "mean_absolute_difference_as_percent_of_the_mean_size": 13.7, "mean_absolute_difference_in_changes_between_members_as_percent_of_their_mean_size": 11.4}}}, {"quantity": "the fall in the conductivity, as a mean over directions, at 300 K with 1e20 defects per cm³, in per cent", "methods_and_checks": ["Each value is from VASP's force constants in that method, our T-matrix for one defect, and phono3py's Boltzmann equation, with our own sum over the three lowest branches. HSE06 and PBEsol take part of their force constants from r²SCAN, so the three aren't independent. Scattering by free carriers is left out, and for dopants that give them the measured added resistivity is typically four times r²SCAN's. For other impurities r²SCAN's is typically off by a factor of 1.6, either way. Both missed our pass mark of 1.5. Defects nearly always lower the conductivity, so the tally of signs says little here."], "members": [{"member": "InP", "note": "In r²SCAN the guest has moved 0.9 Å off the site of the P that it replaces, so it isn't a plain substitution.", "r²SCAN": 75.8, "HSE06": 76.6, "PBEsol": 74.3}, {"member": "GaP", "note": "It's rough in every method, for a reason that its own record gives. In r²SCAN the guest has moved 0.7 Å off the site of the P that it replaces, so it isn't a plain substitution.", "r²SCAN": 76.4, "HSE06": 77.3, "PBEsol": 78.0}, {"member": "AlP", "note": "In r²SCAN the guest has moved 0.8 Å off the site of the P that it replaces, so it isn't a plain substitution.", "r²SCAN": 60.6, "HSE06": 61.4, "PBEsol": 59.0}, {"member": "BP", "note": "In r²SCAN the guest has moved 0.7 Å off the site of the P that it replaces, so it isn't a plain substitution.", "r²SCAN": 71.0, "HSE06": 73.3, "PBEsol": 74.3}], "agreement": {"margin": 1.0, "all methods": {"on_each_member's_sign": {"agree": 4, "disagree": 0}, "on_each_pair's_order": {"agree": 4, "disagree": 0, "too_close_to_tell": 2}}, "HSE06 against r²SCAN": {"on_each_member's_sign": {"agree": 4, "disagree": 0}, "on_each_pair's_order": {"agree": 5, "disagree": 0, "too_close_to_tell": 1}, "mean_difference": 1.2, "mean_absolute_difference_as_percent_of_the_mean_size": 1.7, "mean_absolute_difference_in_changes_between_members_as_percent_of_their_mean_size": 8.8}, "PBEsol against r²SCAN": {"on_each_member's_sign": {"agree": 4, "disagree": 0}, "on_each_pair's_order": {"agree": 4, "disagree": 0, "too_close_to_tell": 2}, "mean_difference": 0.45, "mean_absolute_difference_as_percent_of_the_mean_size": 2.8, "mean_absolute_difference_in_changes_between_members_as_percent_of_their_mean_size": 34.1}}}, {"quantity": "the guest's mean stiffness against being moved alone, as a change in per cent from that of the atom that it replaces", "methods_and_checks": ["Each value is from VASP's force constants in that method, our T-matrix for one defect, and phono3py's Boltzmann equation, with our own sum over the three lowest branches. HSE06 and PBEsol take part of their force constants from r²SCAN, so the three aren't independent. Scattering by free carriers is left out, and for dopants that give them the measured added resistivity is typically four times r²SCAN's. For other impurities r²SCAN's is typically off by a factor of 1.6, either way. Both missed our pass mark of 1.5."], "members": [{"member": "InP", "note": "In r²SCAN the guest has moved 0.9 Å off the site of the P that it replaces, so it isn't a plain substitution.", "r²SCAN": -84.0, "HSE06": -85.0, "PBEsol": -84.0}, {"member": "GaP", "note": "It's rough in every method, for a reason that its own record gives. In r²SCAN the guest has moved 0.7 Å off the site of the P that it replaces, so it isn't a plain substitution.", "r²SCAN": -72.0, "HSE06": -73.0, "PBEsol": -75.0}, {"member": "AlP", "note": "In r²SCAN the guest has moved 0.8 Å off the site of the P that it replaces, so it isn't a plain substitution.", "r²SCAN": -83.0, "HSE06": -83.0, "PBEsol": -82.0}, {"member": "BP", "note": "In r²SCAN the guest has moved 0.7 Å off the site of the P that it replaces, so it isn't a plain substitution.", "r²SCAN": -71.0, "HSE06": -72.0, "PBEsol": -74.0}], "agreement": {"margin": 2.0, "all methods": {"on_each_member's_sign": {"agree": 4, "disagree": 0}, "on_each_pair's_order": {"agree": 4, "disagree": 0, "too_close_to_tell": 2}}, "HSE06 against r²SCAN": {"on_each_member's_sign": {"agree": 4, "disagree": 0}, "on_each_pair's_order": {"agree": 4, "disagree": 0, "too_close_to_tell": 2}, "mean_difference": -0.75, "mean_absolute_difference_as_percent_of_the_mean_size": 1.0, "mean_absolute_difference_in_changes_between_members_as_percent_of_their_mean_size": 6.0}, "PBEsol against r²SCAN": {"on_each_member's_sign": {"agree": 4, "disagree": 0}, "on_each_pair's_order": {"agree": 4, "disagree": 0, "too_close_to_tell": 2}, "mean_difference": -1.25, "mean_absolute_difference_as_percent_of_the_mean_size": 2.3, "mean_absolute_difference_in_changes_between_members_as_percent_of_their_mean_size": 30.0}}}]}